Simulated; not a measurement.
{"formula": "Zr3Zn3Ga2", "space_group": "Cmcm", "property": "electric field gradients and quadrupole couplings", "method": {"name": "r²SCAN", "program": "dft", "known_error": "In our tests on 74 crystals, none a known magnet or with a U, 83 quadrupole couplings lay typically 10% from the measured ones, but small ones can be far off, and in four salts with nearly degenerate d orbitals Fe's Mössbauer splittings were mostly 1.6 to 3 times too large."}, "notes": ["The gradients are for atoms at rest. Vzz is the tensor's principal value of largest size. A coupling is the size of eQVzz/h, for the isotope's tabulated quadrupole moment Q (Stone, IAEA, INDC(NDS)-0833, 2021). A site's number counts its element's sites in the structure's order.", "The gradients are those of the magnetic state, whose order, uneven filling of the orbitals or slight distortion can give a site a gradient or an asymmetry that the structure's symmetry forbids. Where it makes a site's atoms differ, the largest is given. An NQR line leaves out the hyperfine field of that order, which would split it."], "caution": "Some of these results are doubtful; see the notes after them.", "structure": {"cell": {"a": 4.05, "b": 10.098, "c": 13.808}, "sites": [["Zr", "4c", 0, 0.1454, 0.25], ["Zr", "8f", 0, 0.4243, 0.1158], ["Zn", "4c", 0, 0.8658, 0.25], ["Zn", "8f", 0, 0.1128, 0.0368], ["Ga", "8f", 0, 0.2882, 0.6069]], "relaxed_in": "r²SCAN", "starting_structure": "a calculated one from the Alexandria database"}, "values": {"sites": {"Zr1": {"Vzz_1e21_V_per_m2": 6.03, "asymmetry": 0.9, "isotope": "91Zr", "quadrupole_coupling_size_MHz": 25.7, "highest_NQR_line_MHz": 6.9}, "Zr2": {"Vzz_1e21_V_per_m2": -5.68, "asymmetry": 0.33, "isotope": "91Zr", "quadrupole_coupling_size_MHz": 24.2, "highest_NQR_line_MHz": 7.11}, "Zn1": {"Vzz_1e21_V_per_m2": 3.81, "asymmetry": 0.67, "isotope": "67Zn", "quadrupole_coupling_size_MHz": 11.2, "highest_NQR_line_MHz": 3.14}, "Zn2": {"Vzz_1e21_V_per_m2": 2.55, "asymmetry": 0.76, "isotope": "67Zn", "quadrupole_coupling_size_MHz": 7.54, "highest_NQR_line_MHz": 2.07}, "Ga": {"Vzz_1e21_V_per_m2": 5.13, "asymmetry": 0.24, "Vzz_axis": "along c", "isotope": "69Ga", "quadrupole_coupling_size_MHz": 21.2, "highest_NQR_line_MHz": 10.7}}}, "ground_state": {"method": "r²SCAN", "program": "dft", "energy_above_hull_meV_per_atom": 55, "magnetic_order": "ferromagnetic"}, "notes_on_the_results": {"notes": ["By Löwdin's projections, Ga's p orbital along the axis of Vzz holds 0.98 electrons, and the two across it 1.08 each on average. These counts move charge from anions to cations, so they compare only between sites with like neighbours, and to about 0.03 electron. In our tests an imbalance of under 0.2 electron followed the gradient poorly.", "At Zr1, Zr2, Zn1 and Zn2, a coarser mesh of k-points may change the gradient by up to a quarter, or by 0.04 × 10²¹ V/m² where it is small.", "Where the asymmetry is near 1, Vzz's sign and axis say little.", "The remaining notes are on the crystal's structure and ground state.", "DFT often gives a metal weak moments that the real one lacks, so this one's may not be real."]}, "run_times": {"this_property": ["r²SCAN single point with electric field gradients, 2 runs (16 atoms, spin-polarised): 57 s (300 k-points) and 79 s (768 k-points) on 16 vCPUs (AMD EPYC).", "r²SCAN single point (16 atoms, 300 k-points, spin-polarised): 61 s on 16 vCPUs (AMD EPYC).", "Together these used 53 vCPU-minutes."]}}